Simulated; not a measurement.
{"formula": "RbSn3As3", "space_group": "Pnma", "property": "Mössbauer parameters", "of": {"nucleus": "119Sn"}, "method": {"name": "r²SCAN+rVV10", "program": "dft", "known_error": "In our tests its isomer shifts missed 27 measured ones by 0.12 mm/s on average, and its splittings were typically a quarter off, and too large for tin(II)."}, "notes": ["The parameters are for atoms at rest. Velocities are for the γ ray of 23.87 keV. The splitting has the sign of eQVzz, for the excited level's tabulated quadrupole moment Q of −132 mb (Stone, IAEA, INDC(NDS)-0833, 2021). A site's number counts its element's sites in the structure's order.", "The isomer shift is against CaSnO₃ or SnO₂, from the density at the nucleus by a straight line that is fitted to the measured shifts of 27 sites. How well it ranks similar crystals hasn't been tested.", "Spin–orbit coupling is left out, which can move the gradients at and beside Sn. In our tests it moved some heavy elements' by next to nothing, and Bi's in Bi₂Se₃ by over half.", "Where the asymmetry is near 1, the signs and Vzz's axis say little."], "caution": "The crystal's structure or ground state is in some doubt; see the notes after the results.", "structure": {"cell": {"a": 10.403, "b": 4.109, "c": 19.617}, "sites": [["Rb", "4c", 0.2132, 0.25, 0.0407], ["Sn", "4c", 0.0197, 0.25, 0.6237], ["Sn", "4c", 0.3214, 0.25, 0.3485], ["Sn", "4c", 0.397, 0.25, 0.7411], ["As", "4c", 0.0254, 0.25, 0.877], ["As", "4c", 0.1222, 0.25, 0.4283], ["As", "4c", 0.2641, 0.25, 0.2184]], "relaxed_in": "r²SCAN+rVV10", "starting_structure": "a calculated one from the Materials Project"}, "values": {"sites": {"Sn1": {"isomer_shift_mm_per_s": 2.75, "quadrupole_splitting_mm_per_s": 1.15, "Vzz_1e21_V_per_m2": -13.8, "asymmetry": 0.25, "Vzz_axis": "at 62° to its shortest bond (to As)"}, "Sn2": {"isomer_shift_mm_per_s": 1.87, "quadrupole_splitting_mm_per_s": 0.54, "Vzz_1e21_V_per_m2": -5.83, "asymmetry": 0.86, "Vzz_axis": "towards a neighbouring As"}, "Sn3": {"isomer_shift_mm_per_s": 2.16, "quadrupole_splitting_mm_per_s": 0.97, "Vzz_1e21_V_per_m2": -11.3, "asymmetry": 0.43, "Vzz_axis": "towards a neighbouring Sn"}}, "mean_isomer_shift_mm_per_s": 2.26}, "ground_state": {"method": "r²SCAN+rVV10", "program": "dft", "energy_above_hull_meV_per_atom": 0, "magnetic_order": "none"}, "notes_on_the_results": {"notes": ["By Löwdin's projections, Sn1's valence shell holds 1.67 s and 2.33 p electrons, of which the p orbital along the axis of Vzz holds 0.95 electrons, and the two across it 0.69 each on average; Sn2's valence shell holds 1.33 s and 2.25 p electrons, of which the p orbital along the axis of Vzz holds 0.78 electrons, and the two across it 0.74 each on average; Sn3's valence shell holds 1.44 s and 2.28 p electrons, of which the p orbital along the axis of Vzz holds 0.87 electrons, and the two across it 0.71 each on average. These counts move charge from anions to cations, so they compare only between sites with like neighbours, and to about 0.03 electron. In our tests such counts followed large changes of a gradient, but not always those of about 10%. In a few test crystals an s electron was worth about +3.6 mm/s of shift, and a p electron −0.4.", "The remaining notes are on the crystal's structure and ground state.", "At its size, the gap in r²SCAN+rVV10 is typically 20 to 40% too narrow, by our tests, and can be under half the real one."]}, "run_times": {"this_property": ["r²SCAN+rVV10 single point with electric field gradients (28 atoms, 48 k-points): 23 s on 16 vCPUs (AMD EPYC).", "r²SCAN+rVV10 single point (28 atoms, 48 k-points): 49 s on 16 vCPUs (AMD EPYC).", "Together these used 19 vCPU-minutes."]}}